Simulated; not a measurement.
{"property": "capture of carriers at a defect's level", "host": "wurtzite AlN", "formula": "AlN", "space_group": "P6_3mc", "defect": "Hf on a site of Al next to Si on a site of Al", "symbol": "Hf_Al–Si_Al", "level": "(0/-1)", "method": "Every value is calculated by DFT, and not measured, in our plane-wave PAW DFT code. Each is under its method's name: the screened hybrid HSE06; DD-r²SCAN, which is r²SCAN with a share of 1/ε∞ = 0.236 of unscreened exact exchange; the middle-range hybrid HISS; or plain r²SCAN, whose gap is too narrow. The cell has 160 sites, on r²SCAN's lattice, with one mean-value k-point and smooth cutoffs centred on 480 eV (HSE06 and HISS) and 510 eV (DD-r²SCAN and r²SCAN). Each charge's start came from a search of many sites, shapes and spins in r²SCAN and HSE06, on an earlier build. HSE06 relaxed those starts. To find two states that a downhill path joins, one charge's structure is then given the other charge and relaxed. Each method relaxed both states at those spins, and followed each along the line through the minima, with closed shells kept unpolarised. Lower electronic states were searched for at both minima's structures, and not at the other points. The points take a looser SCF tolerance than the default, which moved a test's energy by under 0.2 meV. Where the carrier leaves its orbital on the defect, the difference of the two curves is extended as a straight line. Levels have Kumagai and Oba's correction (Phys. Rev. B 89, 195205), and count from that method's own band edges. The ions beyond the cell are added, as a second vibration that a point charge displaces, to the relaxation energies, Huang–Rhys factors, light, barriers and cross-sections. Cross-sections follow Alkauskas, Yan and Van de Walle (Phys. Rev. B 90, 075202), on each method's anharmonic curves. All take HSE06's electron–phonon coupling with the bands within 26 meV of the edge, uncorrected for the cell's charge, and a point charge's Sommerfeld factor at HSE06's harmonic mean mass. That analysis is by our own code. There is no spin–orbit coupling, dispersion term, vibrational entropy or narrowing of the gap by vibrations.", "lab_check": {"result": "This kind missed most of the marks that were set before it was compared with measurements. Only its levels passed. The figures are HSE06's, mostly for Si, Ge and GaN, and no gate oxide or silicon nitride was checked.", "levels": "Passed in HSE06 and DD-r²SCAN, and missed in the other two. 55 of 57 were found, and missed by 0.13 eV on average (10% of the gap), and by up to 0.67. DD-r²SCAN's missed by 0.13, HISS's by 0.18 and r²SCAN's by 0.28. Differences within a host missed by 0.14 eV, which is 90% of their mean size, though those over 0.2 eV had the right sign in 93% of pairs. The only three in oxides (Ga₂O₃ and ZnO) were all about 0.4 eV too shallow (34 to 71% of their depth). HSE06's gaps of GaN and AlN are 8% too narrow, and the other hybrids' 5 to 16% too wide. Oxides' gaps may be further off.", "relaxation_energies": "Missed. 20 were too large by 0.17 eV on average (53% of the measured mean), as an offset and not a factor, and the other hybrids' were larger still. In GaN about 0.07 eV of that comes from how the measured ones are defined. Changes within a host were good to 28%, and those over 0.1 eV had the right sign in 96% of pairs. Ten phonon energies were 37% too low, largely as they leave out the ions beyond the cell.", "light": "Missed. All 16 energies were too low, by 0.45 eV on average (17%; DD-r²SCAN's missed by 12% and HISS's by 11%) and by up to 1.3 in ZnO, though changes over 0.2 eV within a host all had the right sign. Ten widths in GaN were within 11% on average, but their order was unreliable.", "cross_sections": "Missed badly. 30 of 44 got a value. The 16 that release under three times their relaxation energy were off by a median factor of 10, and by up to 10⁵. The other 14 were off by a median factor of about 6,000, and by up to 10¹⁰ or more, nearly all too low, as were all 7 at attractive centres.", "barriers": "Missed. The cross-sections' own had a value for only 11, which missed by 0.02 eV on average, or as much as their size. Of the 16 classical barriers on the curves, 8 were under 0.1 eV, and the rest were 0.12 to 2.3 eV. So a high barrier or a small cross-section here doesn't show that the real capture is slow."}, "known_error": "A random sample, of 69 levels of 25 defects, was repeated in HSE06 in a cell about twice as large, at one k-point. In gaps over 2 eV the levels moved by 0.3% of the gap on average, the relaxation energies by 1.5% of their mean and the barriers by 5% of theirs. In narrower gaps those were 1.3%, 7% and 27%, the last mostly in a few cases. Cross-sections typically moved under twofold, but at worst by over 10⁵ (in Ge). By the later, fuller set of those repeats, about one in nine distances between the minima, and one in seven Huang–Rhys factors, moved by 10% or more. Searching 26 crossings in all coordinates changed their barriers by about 20% of their mean, and lowered 5 by over 0.1 eV. In a small cell, VASP's HSE06 repeated 172 sums of the two relaxation energies to 0.3% of their mean in the wider gaps, and to 0.5% in the narrower. In one more it ended in another electronic state, and was 55% higher. A barrier that rests on an extended curve is rough. Searching 61 defects again, with three times the random moves, found a lower state at 7 of their 183 stable charges (4%).", "definitions": "Q is the mass-weighted distance along the straight line from the higher charge's minimum (x = 0) to the lower's (x = 1). A charge's relaxation energy is its energy at the other's structure above its own minimum. Its phonon energy is from the cell's curvature along Q about that minimum, and its Huang–Rhys factor counts the phonons in its relaxation. A barrier on the curves is the least classical energy at which the two states meet, with the carrier at its band's edge. Tunnelling or a crossing off the line can make a real activation energy far lower, and a repulsive centre's field adds to it. Marcus's is (released − λ)²/4λ, for the mean relaxation energy λ, where the two are within twofold. A capture is inverted if it releases more than the final charge's relaxation energy. Light's energies are vertical ones, between the level and that band's edge. They're given where they lie in the gap and both charges keep the carrier on the defect, and don't show that it glows. A width is at half height, for a Gaussian. It takes one vibration along the line for all those in the cell, and so is narrower than they would give wherever soft and stiff ones both take part. A cross-section is for direct capture by many phonons alone, into one final structure, and is the coefficient over √(3kT/m), with the density-of-states mass. It leaves out capture through excited or hydrogen-like states, other vibrations, Auger capture and light, so a real one can be far larger. The carrier is taken to be in its band, though many oxides trap holes by themselves. A host's atom between the sites, with an empty site beside it, has sometimes just swung aside by about 1 Å, with its bonds whole. A small v is a vacancy.", "notes_with_values_in_HSE06_unless_they_name_another_method": ["Some of these results are doubtful; see the notes after them."], "band_gap_eV": {"HSE06": 5.59, "DD-r²SCAN": 6.65, "HISS": 6.62, "r²SCAN": 4.91}, "level_above_valence_band_eV": {"HSE06": 5.32, "DD-r²SCAN": 5.86, "HISS": 5.88, "r²SCAN": 4.75}, "distance_between_the_minima_u½Å": {"HSE06": 2.6, "DD-r²SCAN": 2.77, "HISS": 2.87, "r²SCAN": 2.62}, "longest_move_of_an_atom_Å": {"HSE06": 0.16, "DD-r²SCAN": 0.17, "HISS": 0.18, "r²SCAN": 0.16}, "part_of_each_relaxation_energy_from_ions_beyond_the_cell_eV": 0.2, "states": [{"charge": 0, "net_spin_μB": 0, "structure_in_HSE06": "One Hf lies on a 4-fold site of Al, with 4 N at 2.02 to 2.17 Å. One Si lies 0.36 Å from a 4-fold site of Al, with 4 N at 1.82 to 2.09 Å. Those two atoms are 2.67 Å apart.", "relaxation_energy_eV": {"HSE06": 0.89, "DD-r²SCAN": 0.98, "HISS": 0.97, "r²SCAN": 0.92}, "phonon_energy_meV": {"HSE06": 29, "DD-r²SCAN": 30, "HISS": 29, "r²SCAN": 30}, "Huang_Rhys_factor": {"HSE06": 25.0, "DD-r²SCAN": 28.0, "HISS": 28.0, "r²SCAN": 26.0}}, {"charge": -1, "net_spin_μB": 1, "structure_in_HSE06": "One Hf lies on a 4-fold site of Al, with 5 N at 2.03 to 2.81 Å and 1 Si at 2.58 Å. One Si lies 0.45 Å from a 4-fold site of Al, with 4 N at 1.82 to 2.25 Å, 1 Al at 2.58 Å and 1 Hf at 2.58 Å. Those two atoms are 2.58 Å apart.", "relaxation_energy_eV": {"HSE06": 0.76, "DD-r²SCAN": 0.85, "HISS": 0.85, "r²SCAN": 0.77}, "phonon_energy_meV": {"HSE06": 29, "DD-r²SCAN": 29, "HISS": 28, "r²SCAN": 29}, "Huang_Rhys_factor": {"HSE06": 21.0, "DD-r²SCAN": 24.0, "HISS": 25.0, "r²SCAN": 21.0}}], "electron_capture": {"reaction": "Hf_Al–Si_Al(0) + e⁻ → Hf_Al–Si_Al(-1)", "centre": "neutral", "energy_released_eV": {"HSE06": 0.27, "DD-r²SCAN": 0.79, "HISS": 0.74, "r²SCAN": 0.15}, "barrier_on_the_curves_eV": {"HSE06": 0.09, "DD-r²SCAN": 0.0, "HISS": 0.0}, "Marcus's_barrier_eV": {"HSE06": 0.09, "DD-r²SCAN": 0.0, "HISS": 0.01, "r²SCAN": 0.14}, "absorbed_light_that_frees_the_carrier_eV": {"HSE06": 1.16, "DD-r²SCAN": 1.77, "HISS": 1.71, "r²SCAN": 1.07}, "doubts_on_the_cross_section": "With the coupling at Hf_Al–Si_Al(0) instead, HSE06 gives 3.6e-17 cm².", "direct_multiphonon_cross_section_at_300_K_cm²": {"HSE06": 7.7e-20, "DD-r²SCAN": 3.1e-18, "HISS": 3e-18, "r²SCAN": 8.1e-21}, "its_range_among_the_hybrids_in_decades": 1.6, "in_HSE06": {"coupling_eV_per_u½Å": 0.0005, "coupling_taken_at": "Hf_Al–Si_Al(-1)", "Sommerfeld_factor_at_300_K": 1.0, "coefficient_at_300_K_cm³_per_s": 1.6e-12, "cross_section_cm²": {"150 K": 3.3e-20, "450 K": 1.1e-19}, "its_activation_energy_near_300_K_eV": 0.03}}, "hole_capture": {"reaction": "Hf_Al–Si_Al(-1) + h⁺ → Hf_Al–Si_Al(0)", "centre": "attractive", "energy_released_eV": {"HSE06": 5.32, "DD-r²SCAN": 5.86, "HISS": 5.88, "r²SCAN": 4.75}, "barrier_on_the_curves_eV": {"HSE06": "over 2.5", "DD-r²SCAN": "over 2.5", "HISS": "over 2.5", "r²SCAN": "over 2.5"}, "Marcus's_barrier_eV": {"HSE06": "over 2.5", "DD-r²SCAN": "over 2.5", "HISS": "over 2.5", "r²SCAN": "over 2.5"}, "emitted_light_eV": {"HSE06": 4.44, "DD-r²SCAN": 4.88, "HISS": 4.91, "r²SCAN": 3.83}, "its_width_at_0_K_eV": {"HSE06": 0.49, "DD-r²SCAN": 0.5, "HISS": 0.49, "r²SCAN": 0.5}, "doubts_on_the_cross_section": "In HSE06 the capture releases over three times its relaxation energy, where one vibration gives far too little, and other routes usually take over. An attractive centre often captures much faster through its hydrogen-like states.", "direct_multiphonon_cross_section_at_300_K_cm²": {"HSE06": "under 1e-24", "DD-r²SCAN": "under 1e-24", "HISS": "under 1e-24", "r²SCAN": "under 1e-24"}, "in_HSE06": {"coupling_eV_per_u½Å": 0.0029, "coupling_taken_at": "Hf_Al–Si_Al(0)", "Sommerfeld_factor_at_300_K": 16.0}}, "agreement_between_methods": {"the_level_lies": {"in the gap's upper half": "HSE06, DD-r²SCAN, HISS and r²SCAN"}, "the_lower_barrier_on_the_curves_is": {"the electron's": "HSE06, DD-r²SCAN, HISS and r²SCAN"}, "the_electron's_capture_is": {"not inverted": "HSE06, DD-r²SCAN, HISS and r²SCAN"}, "the_hole's_capture_is": {"inverted": "HSE06, DD-r²SCAN, HISS and r²SCAN"}, "range_of_λ_among_the_hybrids_as_percent_of_its_mean": 10}, "atoms_in_HSE06": {"orbital_that_takes_the_carrier": "By Löwdin's projections at x = 0.5 and one k-point, which can make like atoms differ, it has 57% on Hf1 (mostly d), and 3% on the half of the atoms that is furthest from the defect.", "bonds_and_near_distances_that_change_most_Å_from_0_to_-1": ["N8–Hf1 2.996 → 2.812", "N6–Si1 2.094 → 2.253", "N5–Hf1 2.071 → 2.192", "Al1–Si1 2.668 → 2.583", "Hf1–Si1 2.667 → 2.582", "N2–Al2 1.855 → 1.810"], "columns": "atom | place at x = 0, in Å from the defect's middle | move to x = 1, in Å | moments at x = 0 and 1, in μB | Bader charges likewise", "nearest_atoms": ["Hf1 | -0.62 1.18 -0.07 | -0.02 -0.03 -0.16 | 0.00 0.39 | 2.19 1.91", "Si1 | 0.62 -1.18 0.07 | -0.08 0.05 -0.01 | 0.00 0.05 | 2.06 1.88", "N1 | -0.55 -2.35 -0.68 | 0.00 -0.06 0.04 | 0.00 0.03 | -2.48 -2.49", "N2 | 1.18 0.36 -0.76 | 0.10 -0.01 0.06 | 0.00 0.06 | -2.30 -2.37", "N3 | 0.95 -1.38 1.86 | -0.02 0.01 -0.02 | 0.00 0.00 | -2.47 -2.47", "N4 | -2.37 0.41 -0.73 | -0.11 0.01 0.03 | 0.00 0.04 | -2.29 -2.35", "N5 | -0.64 1.37 2.00 | 0.00 -0.01 -0.04 | 0.00 0.02 | -2.31 -2.36", "N6 | 2.35 -2.18 -0.55 | 0.06 -0.04 -0.01 | 0.00 0.00 | -2.41 -2.39", "N7 | -0.61 3.26 -0.65 | 0.00 0.05 -0.01 | 0.00 0.02 | -2.36 -2.39", "Al1 | -2.04 -1.32 0.01 | 0.01 0.02 -0.02 | 0.00 0.03 | 2.46 2.46", "N8 | -0.62 1.34 -3.06 | 0.00 0.03 0.03 | 0.00 0.03 | -2.48 -2.51", "Al2 | 2.57 1.35 -0.05 | 0.03 0.01 0.04 | 0.00 0.01 | 2.48 2.48"]}, "curves_in_HSE06": {"columns": "x | Q in u½Å | the cell's energy in eV above its own minimum, of Hf_Al–Si_Al(0) | of Hf_Al–Si_Al(-1). Brackets mark a point that the curve leaves out, as one charge's electrons are changing their state there or before it, and a dash one that wasn't obtained.", "points": ["-1.86 | -4.83 | 2.615 | –", "-1.38 | -3.59 | 1.410 | –", "-0.92 | -2.38 | 0.607 | –", "-0.45 | -1.17 | 0.143 | (0.969)", "0.00 | 0.00 | 0.000 | 0.559", "0.25 | 0.65 | 0.043 | 0.335", "0.50 | 1.30 | 0.173 | 0.156", "0.75 | 1.95 | 0.388 | 0.040", "1.00 | 2.60 | 0.688 | 0.000", "1.47 | 3.81 | 1.488 | 0.155", "1.92 | 4.97 | 2.550 | 0.614", "2.37 | 6.14 | 3.921 | 1.412", "2.83 | 7.34 | 5.668 | 2.611"]}, "host_crystal": {"primitive_cell_Å": ["3.1071 0.0000 0.0000", "-1.5536 2.6908 0.0000", "0.0000 0.0000 4.9789"], "supercell_matrix": [[-4, 0, 0], [1, -2, 2], [2, 5, 0]], "nearest_image_Å": 12.4, "means_over_directions_in_r²SCAN": {"optical_permittivity": 4.24, "static_permittivity": 8.23, "mean_longitudinal_optical_phonon_meV": 113}, "masses_of_one_band_and_valley_in_HSE06": {"electron": {"density_of_states": 0.3, "harmonic_mean": 0.3}, "hole": {"density_of_states": 1.6, "harmonic_mean": 0.64}}}, "notes_on_the_results": {"notes_with_values_in_HSE06_unless_they_name_another_method": ["This Hf_Al–Si_Al(-1) lies 0.42 eV above the lowest that was found at that charge, and so is metastable. The level between the two charges' lowest states is at 4.90 eV from the valence band's edge."]}, "run_times": ["HSE06 relaxation and search for lower electronic states in our DFT code, 4 runs (160 atoms): 22 to 32 s each on one H100.", "HSE06 in our DFT code: both charges' relaxations, the points of both curves, and the searches for lower electronic states (160 atoms): 132 s on one H100.", "HSE06 relaxation of the perfect supercell, and band edges in the primitive cell, in our DFT code (160 atoms): 16 s on one H200.", "HSE06 electron–phonon couplings with the band edges in our DFT code (160 atoms): 100 s on one H100.", "DD-r²SCAN in our DFT code: both charges' relaxations, the points of both curves, and the searches for lower electronic states (160 atoms): 168 s on one H100.", "DD-r²SCAN relaxation of the perfect supercell, and band edges in the primitive cell, in our DFT code (160 atoms): 17 s on one H200.", "HISS in our DFT code: both charges' relaxations, the points of both curves, and the searches for lower electronic states (160 atoms): 244 s on one H100.", "HISS relaxation of the perfect supercell, and band edges in the primitive cell, in our DFT code (160 atoms): 34 s on one H200.", "r²SCAN in our DFT code: both charges' relaxations, the points of both curves, and the searches for lower electronic states (160 atoms): 791 s on 32 vCPUs (Intel Xeon 6975P-C).", "r²SCAN relaxation of the perfect supercell, and band edges in the primitive cell, in our DFT code (160 atoms): 12 s on one H200."]}